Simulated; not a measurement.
{"formula": "BiCuW2O8", "space_group": "P-1", "property": "point defect", "of": {"defect": "F on O's site", "site": ["O", "2i", 0.4965, 0.7255, 0.9244]}, "method": {"name": "r²SCAN supercell at one k-point, searched from several starting structures in PBEsol, relaxed in VASP, given its energies by single points in our DFT code, corrected for its size, and set against HSE06's band edges", "program": "VASP 6.6.1 for the supercells' structures, with our DFT code for their energies, our DFT code for the band edges and the permittivity, our DFT code for the search for higher spins, and pydefect 0.10.1 for the correction", "known_error": "Twenty donors' levels were 0.15 eV from measured ones on average, but the seven deeper than 0.1 eV were 0.4 off and the worst 1.4; formation energies were 0.5 eV off for Schottky and Frenkel pairs, nearly all in halides, and a like calculation of neutral oxygen vacancies was 0.8 eV off. All those tests but the oxygen vacancies' had VASP's energies for the supercells, and not our DFT code's. For those energies the cells weren't relaxed again in our DFT code, which would usually change the energies only slightly. A capture's relaxation and emission peak are more sensitive to that."}, "notes": ["The remaining notes are on the crystal's structure and ground state.", "A measured crystal that otherwise matches it is reported with a distortion to a lower symmetry, which the calculated one lacks.", "r²SCAN binds monovalent Cu in oxides too weakly against divalent Cu and the metal, by about 0.1 eV for each Cu atom in our test against measurement. So it makes Cu₂O unstable against CuO and Cu, though the real one is stable.", "r²SCAN puts Cu's and Ag's filled d levels too high, so such a compound's gap is typically 0.8 to 1.5 eV too narrow, and can close.", "With spin–orbit coupling a gap in r²SCAN is usually too narrow, so it needn't be nearer the real one than the gap without."], "caution": "Some of these results are doubtful; see the notes after them.", "structure": {"cell": {"a": 5.01, "b": 6.052, "c": 6.161, "alpha": 109.45, "beta": 92.08, "gamma": 112.49}, "sites": [["Bi", "1a", 0, 0, 0], ["Cu", "1f", 0.5, 0, 0.5], ["W", "2i", 0.2443, 0.4767, 0.6667], ["O", "2i", 0.003, 0.254, 0.7759], ["O", "2i", 0.032, 0.6899, 0.6623], ["O", "2i", 0.4608, 0.2968, 0.5227], ["O", "2i", 0.4965, 0.7255, 0.9244]], "relaxed_in": "r²SCAN", "starting_structure": "a measured one from the Crystallography Open Database"}, "values": {"host_band_gap_eV": 2.35, "stable_charges": [1, 0], "further_charges_may_be_stable": true, "transition_levels": [{"charges": "+1/0", "above_valence_band_eV": 1.58, "below_conduction_band_eV": 0.77, "kind": "electron localised at the defect"}], "formation_energy_with_fermi_level_at_valence_band_top_eV": {"+1": -0.14, "0": 1.44}, "formation_energy_with_fermi_level_in_mid_gap_eV": 1.03, "growth_for_these_energies": {"favours_the_defect": "most", "chemical_potentials_from_elements_at_0_K_eV": {"F": -3.02, "O": -1.54}, "in_equilibrium_with": ["the phases into which the crystal would decompose, in its place", "elemental Cu", "solid CuO from the Materials Project", "solid WO₃ from the Materials Project", "solid Bi₂W₂O₉ from the Materials Project", "solid BiF₃ from the Materials Project"]}, "unpaired_electrons": {"+1": 0, "0": 1}, "capture_of_a_carrier": {"charge_before": 0, "captures": "hole", "zero_phonon_line_eV": 1.58, "relaxation_energy_eV": 0.65, "mean_phonon_energy_meV": 67, "huang_rhys_factor": 9.8, "classical_barrier_to_nonradiative_capture_eV": 0.33, "emission_peak_if_radiative_eV": 0.92, "emission_width_at_300_K_eV": 0.53}}, "ground_state": {"method": "r²SCAN", "program": "our DFT code", "energy_above_hull_meV_per_atom": 28, "magnetic_order": "none"}, "notes_on_the_results": {"notes": ["Charges from +1 to −1 were calculated, in a supercell of 60 atoms whose images lie 9.5 Å apart. There, at one mean-value k-point, away from Γ, VASP relaxed twelve defect structures with PBEsol, and then, with r²SCAN, the best at each charge that the defect held. A relaxation stops, often at its first step in the second functional, once it is predicted to gain under 4 meV more in the first or 8 meV in the second, and that gain is counted. One that runs out of steps may have up to 50 meV left. The size correction (after Kumagai and Oba) uses a static permittivity of 20 to 78 by axis. Of three sites it is on the one that is lowest at a charge of +1, by 0.16 and 0.26 eV in PBEsol. Its other charges were started only there, and on another site its levels may differ. Of the eight sites that O has, only three were calculated.", "Aligned by the mean electrostatic potential, HSE06's valence-band top lies 0.72 eV below r²SCAN's, and its conduction-band bottom 0.33 eV above r²SCAN's, whose gap is 1.29 eV with the supercell's settings. These values leave out spin–orbit coupling, which narrows the ground state's gap by 0.41 eV. Unless it is said below, a deep level stays put while those edges move, so its depth changes by that edge's shift.", "The formation energies and levels are from single points in our DFT code with r²SCAN, at the same k-point, on the structures that VASP relaxed: the perfect cell's and the defect's at charges of +1, 0 and −1, and also as the trapped electron distorts it. The elements' energies are our DFT code's too, as the chemical potentials are. The structures, the spins, the orbitals that decide which states count and the relaxation that follows a capture are VASP's. So are r²SCAN's own gap and band edges above, and the energy by which the perfect crystal traps a carrier, which therefore compares only roughly with the energies here.", "At the level (+1/0) the electron is localised on a single W (one with 1 F and 5 O neighbours). Its energy is taken from the orbital that it fills, in the distorted cell with that orbital empty, since r²SCAN would spread it out, and moves with the conduction-band bottom from r²SCAN to HSE06.", "At a charge of +1, it has 1 W at 1.95 Å, where O had 1 W at 1.79 Å. At a charge of −1, with two unpaired electrons and 76% of the atoms' spin on two W, it has 1 W at 2.02 Å and 1 Bi at 2.46 Å, where O had 1 W at 1.79 Å and 1 Bi at 2.35 Å. At a charge of 0 the defect has the localised electron. 65% of its orbital is on one W, with 9% on one O nearby. The W's 5 bonds to O, of 1.76 to 2.19 Å, lengthen by between 0.00 and 0.10 Å, and its bond to F, of 1.95 Å, lengthens by 0.05 Å.", "These energies put the crystal 28 meV per atom above its competing phases of other formulas, which is within the functional's error, so it is taken as level with them, which narrows the chemical potentials' range or fixes them.", "Where a closed shell's last filled and first empty orbitals lay close in energy and were at least partly localised, our DFT code relaxed it in r²SCAN both without spin and as a triplet. For the charge of −1, where they lay 0.22 eV apart, the triplet was then relaxed in VASP too, and there it lies 0.85 eV lower than the closed shell once the spread carriers have moved with the band edges (0.19 eV lower before), and so takes its place. No state with opposed spins and no net moment was sought.", "At a charge of 0 the defect can capture a hole from the valence-band top, which frees 1.58 eV. The atoms then move, by 2.5 amu^½ Å in mass-weighted distance, and give 0.65 eV to phonons, so the emission peaks at 0.92 eV. Of that relaxation, 0.25 eV is the correction for the cell's size, mostly for the ions' polarisation beyond it. The motion and its forces are only those within the cell. By the forces that set off that motion, the phonons' mean energy is 67 meV, and so the Huang–Rhys factor is 9.8. That makes the band 0.49 eV wide at half its height in the cold, and 0.53 eV at 300 K. The two states' parabolas cross 0.33 eV up, which is the classical barrier to capture without light. Any error in HSE06's gap passes into these energies. Stiff modes rule the phonons' mean energy, so the Huang–Rhys factor is a lower bound. In our tests in GaN, this method's emission peaks were 0.15 to 0.9 eV too low.", "At a charge of −1 the extra electrons spread widely from each of the search's usual starting structures that settled in PBEsol, whose conduction band lies too low. So three distorted starting structures were relaxed again at a k-point where that band lies 0.16 eV higher. The lowest structure that kept those electrons localised gave no such state back at the usual k-point, with its atoms held. A DX centre isn't ruled out.", "At a charge of −1, but for the move of the conduction-band bottom to HSE06's, electrons are bound hardly more deeply than in the perfect crystal, if at all, and may lie on the host. So that charge isn't counted. By this method an electron also traps itself in the perfect crystal, by 0.27 eV, so no more than the rest of its depth binds it to the defect. Whether a charge more negative than 0 is stable isn't known, since that turns on an energy that this method can't give.", "These numbers aren't settled, and are only for information. With the Fermi level at the valence-band top, the formation energy came out at 3.62 eV at a charge of −1. Counted from the valence-band top, the runs put the level (0/−1) at 2.18 eV.", "F₂ and O₂ are taken as no richer than at 1000 K and 1 bar, and all else is at 0 K. With the Fermi level less than 0.14 eV above the valence-band top its energy is below zero, so it would form until it had pushed the Fermi level back.", "Each charge's spin was chosen at a k-point that splits degenerate levels, and in PBEsol unless another came close there or a triplet was run as above, so a higher one may be the true one. Only the nearest neighbours are listed, so longer bonds may be left out.", "The remaining notes are on the crystal's structure and ground state.", "The crystal's relaxation began in space group P1 with 12 atoms in the primitive cell, and ended within 0.03 Å of the higher symmetry of space group P-1."]}, "run_times": {"this_property": ["Our DFT code, r²SCAN single point, 6 runs: from 11 s (12 atoms, 64 k-points) to 80 s (60 atoms, 1 k-point, spin-polarised) on 4 vCPUs, summing to 4.7 min.", "Our DFT code, r²SCAN single point (12 atoms, 240 k-points): 10 s on 16 vCPUs (AMD EPYC).", "Our DFT code, HSE06 single point with band energies (12 atoms, 120 k-points, bands at 5 k-points): 4.8 min on 16 vCPUs (AMD EPYC).", "Our DFT code, r²SCAN single point with band energies (12 atoms, 120 k-points, bands at 4 k-points): 25 s on 4 vCPUs (AMD EPYC).", "Our DFT code, r²SCAN DFPT Γ-point phonons, permittivity and Born charges with their ground state (12 atoms, 150 k-points, further k-points of its own for the field's response): 81 s on 16 vCPUs (AMD EPYC).", "pydefect, finite-size charge corrections, 19 runs: 2 to 4 s each on 4 vCPUs, summing to 49 s.", "Our DFT code, r²SCAN relaxation of a supercell's atoms, to compare its spins, 2 runs (60 atoms, 1 k-point): 2.3 min (6 steps) and 6.5 min (spin-polarised, 8 steps) on 4 vCPUs (Intel Xeon).", "Our DFT code, r²SCAN single point with band energies (12 atoms, 120 k-points, bands at 15 k-points): 33 s on 4 vCPUs (Intel Xeon).", "Its runs, timed or not, include those on the perfect crystal, and any on an element, but not those behind its hull of competing phases."]}}